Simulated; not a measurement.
{"molecule": "ZrH(vinyl)3", "what": "How hydridotrivinylzirconium ionises, takes up an electron and breaks into ions, in the gas", "formula": "C6H10Zr", "ligands": {"vinyl": "vinyl"}, "about": "Each species is calculated as one molecule in vacuum, in its lowest form found. Molecules are chosen to fill series, and some have never been made.", "note": "ZrH(vinyl)3 has 3 further Zr–C contacts at a bonding distance (2.54 Å) and 3 further Zr–H contacts at a bonding distance (2.25 Å).", "series": ["The ions of MH(vinyl)3, in the gas", "The ions of ZrHX3, in the gas", "The ions of ZrH₄₋ₙ(vinyl)ₙ, in the gas", "Ions by the loss of H from MH(vinyl)3, in the gas", "Ions by the loss of H from ZrHX3, in the gas", "Ions by the loss of vinyl from MH(vinyl)3, in the gas", "Ions by the loss of X from ZrHX3, in the gas"], "method": {"program": "PySCF 2.15.1, with density fitting. Our own code converges most of its orbitals, by direct minimisation, moves the atoms, and does some of its sums in a faster order.", "structures": "Relaxed in ωB97X-D3(BJ) and def2-TZVP (def2-SVP on C and H past 12 atoms), with core potentials beyond Kr, and with diffuse s and p functions for an anion. Differences of its forces gave the harmonic vibrations. Hirshfeld's charges and spins rest on spherical, spin-restricted Hartree–Fock atoms in their ground configurations, with fractional fillings.", "search": "A neutral's shapes, conformers and spins were searched with the learned potential OrbMol-v2, and then with DFT. Each ion was relaxed in its likely spins, first in def2-SVP, from the neutral's structure, from forms that the potential proposed and, with up to 8 atoms, from stretched and bent ones. It's the lowest form that any start reached, even if its bonds changed. Other isomers weren't searched for, and may lie lower. For ZrH(vinyl)2⁻, a low form with other bonds that the search had passed over was then tried in ωB97M-V. Whatever its spin, such a further form is given only if, with the shared terms, it's over 0.05 eV below the first in ωB97M-V, and below it in another functional too.", "energies": "Differences of single points on those structures, with all electrons and scalar relativity (X2C), in x2c-TZVPPall with diffuse s, p and d functions (on H, x2c-TZVPall with a diffuse s). Each electronic state is the lowest found in ωB97X-D3(BJ), and the other methods start from it. Open shells are unrestricted, and so is a singlet where that was found to lower it. The main method is ωB97M-V, whose VV10 term is added after convergence, and B2GP-PLYP is a double hybrid. Each species has the spin that is lowest in ωB97M-V, unless all three other functionals put another lower. PBE0, and r²SCAN more so, tend to spread a hole or an extra electron too widely, which makes such ions too stable. An anion counts only if it holds its electron, in ωB97M-V and at its own structure, since the energy of one that doesn't depends on the basis.", "CCSD(T)": "On BHandHLYP's determinant of the same state, in x2c-QZVPPall with diffuse s to f functions (on H, x2c-TZVPPall with diffuse s and p). The empty orbitals are cut to the natural ones with fillings over about 10⁻⁴, and MP2 adds the rest. The valence is correlated, with the outer core of groups 1 to 12 and the filled d shell of groups 13 and 14. It isn't extrapolated to a complete basis.", "shared_terms": "Every method's value includes the same spin–orbit shift, from two-component X2C with Boettger's screening, in a split-valence basis, with 30% exact and 70% non-collinear Slater exchange, whose spin part is scaled where a transition metal's spin would otherwise change. In tests that scaling itself lowered a state by up to 0.14 eV (2% of an ionisation energy), and which states had it isn't recorded. The shift can also miss much of a degenerate level's lowering, which matters most in small radicals of heavy metals. Adiabatic values and thresholds are for 0 K, with the same unscaled zero-point energies. Vertical ones have none. An affinity is positive where the anion lies below the neutral.", "neutrals_whose_search_was_refined_in_PBE0-D3(BJ)_in_dft": ["ZrH(vinyl)3", "Zr(vinyl)3", "C2H3"]}, "checks_against_measurements": ["On 24 measured vertical ionisation energies of transition metals' compounds (d⁰ and d¹⁰ halides and oxides, metallocenes and two carbonyls), ωB97M-V is off by a mean of 0.22 eV (2.3%), which passes the limit of 5% that was set beforehand, as do its trends. It had no case like this one, so this counts as unchecked.", "On 23 measured adiabatic ionisation energies of transition metals' compounds (small oxides, carbonyls, Cp compounds and three monofluorides), ωB97M-V is off by a mean of 0.22 eV (2.9%), which passes the limit of 5% that was set beforehand, as do its trends. It had no case like this one, so this counts as unchecked.", "On 36 measured adiabatic electron affinities of transition metals' compounds (mostly oxides and carbonyls, with only two halides), ωB97M-V is off by a mean of 0.20 eV (9.8%), which passes the limit of 12% that was set beforehand, as do its trends. It had no case like this one, so this counts as unchecked.", "On 14 measured vertical detachment energies (two thirds of them of metal halides' closed-shell anions), ωB97M-V is off by a mean of 0.13 eV (2.7%), but that is too few to judge. It gave no value for 1 more. Its mean signed error is -2.0%, and its largest is 0.22 eV. Its differences between related molecules are 17% off, and 5 of the 5 that are clearly not zero have the right sign. The other methods' mean errors are PBE0-D3(BJ) 11.1% on 14, r²SCAN-D4 15.0% on 14, B2GP-PLYP-D3(BJ) 5.4% on 14, CCSD(T) 1.2% on 14.", "On 16 measured thresholds of dissociative ionisation (of halomethanes, three hydrides and three carbonyls), ωB97M-V is off by a mean of 0.25 eV (2.1%), which passes the limit of 3% that was set beforehand, as do its trends. It had no case like this one, so this counts as unchecked.", "Vertical affinities and the other thresholds have no check of their own."], "check_of_the_search": "120 of these molecules, of up to 25 atoms, were drawn at random and calculated again from other starts, with twice the search. Of 63 main-group ones, 59 kept their ionisation energies and adiabatic affinity within 0.05 eV (about 0.5% of an ionisation energy), and in 1 a value changed by over 0.2 eV or only one search found the ion. Of 57 with a transition metal, 54 kept their ionisation energies and adiabatic affinity within 0.05 eV (about 0.5% of an ionisation energy), and in none a value changed by over 0.2 eV or only one search found the ion.", "check_in_a_second_code": "Psi4 1.11 repeated ωB97M-V's single points for 56 small molecules drawn at random, from its own first guess and with no search for the electronic state. Of 99 adiabatic ionisation energies and affinities, 88 agree within 0.02 eV (about 0.2% of an ionisation energy, or 1% of an affinity), and 9 differ by over 0.1 eV. In 8 of those Psi4's total energies are the higher, as they would be if it stopped in a higher state. The median difference is 0.3 meV. ", "doubts": ["Some of these results are doubtful; see the notes after them."], "ionisation": {"vertical_ionisation_energy": {"eV": {"ωB97M-V": 9.17, "PBE0-D3(BJ)": 8.78, "r²SCAN-D4": 8.49, "B2GP-PLYP-D3(BJ)": 8.99, "CCSD(T)": 9.13}, "agreement": "They agree on its sign, and span 0.68 eV (7% of ωB97M-V's).", "of_which_eV": {"spin–orbit": 0.0}}, "adiabatic_ionisation_energy": {"the_ion_is": "rearranged", "eV": {"ωB97M-V": 5.88, "PBE0-D3(BJ)": 5.63, "r²SCAN-D4": 5.66, "B2GP-PLYP-D3(BJ)": 5.86, "CCSD(T)": 5.99}, "agreement": "They agree on its sign, and span 0.36 eV (6% of ωB97M-V's).", "of_which_eV": {"zero-point": 0.12, "spin–orbit": 0.0}}, "the_ion's_relaxation_from_the_neutral's_structure_in_ωB97M-V_eV": -3.4, "the_orbital_that_is_emptied_in_ωB97M-V": {"percent_on": {"C 2p": 64, "H 1s": 18, "Zr 5s": 8, "C 2s": 6}, "rms_radius_Å": 2.3, "without_that_electron_it_is_a": "doublet"}, "notes": ["ZrH(vinyl)3⁺ has 1 new C–C contact at a bonding distance (1.43 Å).", "A spectrum is unlikely to show the adiabatic value, since that form is so unlike the neutral, and a barrier may lie between them.", "In the search's def2-SVP, the lowest form with the neutral's bonds is a doublet 2.8 eV higher, which may not be a minimum."]}, "attachment": {"adiabatic_electron_affinity": {"the_ion_is": "rearranged", "eV": {"ωB97M-V": 0.42, "PBE0-D3(BJ)": 0.52, "r²SCAN-D4": 0.6, "B2GP-PLYP-D3(BJ)": 0.38, "CCSD(T)": 0.45}, "agreement": "They agree on its sign, and span 0.22 eV (52% of ωB97M-V's).", "of_which_eV": {"zero-point": 0.13, "spin–orbit": 0.0}}, "anion's_vertical_detachment_energy": {"the_ion_is": "rearranged", "eV": {"ωB97M-V": 0.8, "PBE0-D3(BJ)": 0.89, "r²SCAN-D4": 0.95, "B2GP-PLYP-D3(BJ)": 0.72, "CCSD(T)": 0.78}, "agreement": "They agree on its sign, and span 0.23 eV (29% of ωB97M-V's).", "of_which_eV": {"spin–orbit": 0.0}}, "the_extra_electron's_orbital_in_the_relaxed_anion_in_ωB97M-V": {"percent_on": {"Zr 4d": 72, "C 2p": 25}, "rms_radius_Å": 2.1, "without_that_electron_it_is_a": "singlet"}, "notes": ["At the neutral's structure, ZrH(vinyl)3⁻ isn't bound in these calculations, so no vertical affinity is given.", "ZrH(vinyl)3⁻ has 2 stretched or broken Zr–H bonds (3.23, 3.36 Å).", "A spectrum is unlikely to show the adiabatic value, since that form is so unlike the neutral, and a barrier may lie between them."]}, "breaking": {"a_threshold_is": "The least energy that an electron has to bring, for two parts at rest in their lowest forms. An ion can appear later than that, since no barrier or rate of breaking is calculated, and attachment happens only at the molecule's resonances, which aren't calculated either. A negative threshold means that the step gives out energy. To break a bond into neutrals or an ion pair, an electron usually has to excite the molecule first, which can take several eV more than the energy given. Only the breaks that are listed were calculated, and another, such as one within a ligand or the loss of H2 or HX, may need less.", "breaks": [{"parts": [{"species": "Zr(vinyl)3", "name": "trivinylzirconium", "spins": {"Zr(vinyl)3": "doublet", "Zr(vinyl)3⁺": "triplet", "Zr(vinyl)3⁻": "singlet"}, "in_ωB97M-V_eV": {"adiabatic ionisation energy, to Zr(vinyl)3⁺ (rearranged)": 5.68, "adiabatic electron affinity, to Zr(vinyl)3⁻ (rearranged)": 0.34}, "notes": ["Zr(vinyl)3 has 3 further Zr–C contacts at a bonding distance (2.49, 2.52, 2.55 Å) and 3 further Zr–H contacts at a bonding distance (2.19, 2.24, 2.29 Å).", "Zr(vinyl)3⁺ has 1 new C–C contact at a bonding distance (1.45 Å).", "In the search's def2-SVP, the lowest form with the neutral's bonds is a singlet 0.1 eV higher, which may not be a minimum.", "Zr(vinyl)3⁻ has 2 stretched or broken Zr–H bonds (2.92, 2.99 Å).", "In the search's def2-SVP, the lowest form with the neutral's bonds is a singlet 0.2 eV higher, which may not be a minimum."]}, {"species": "H", "name": "hydrogen atom", "spins": {"H": "doublet", "H⁺": "singlet", "H⁻": "singlet"}, "in_ωB97M-V_eV": {"adiabatic ionisation energy": 13.45, "adiabatic electron affinity": 0.76}}], "thresholds": [{"bond dissociation energy at 0 K": "ZrH(vinyl)3 → Zr(vinyl)3 + H", "eV": {"ωB97M-V": 3.01, "PBE0-D3(BJ)": 2.88, "r²SCAN-D4": 2.89, "B2GP-PLYP-D3(BJ)": 2.97, "CCSD(T)": 3.01}, "agreement": "They agree on its sign, and span 0.13 eV (4% of ωB97M-V's).", "of_which_eV": {"zero-point": -0.18, "spin–orbit": 0.0}}, {"dissociative ionisation": "e⁻ + ZrH(vinyl)3 → Zr(vinyl)3⁺ (rearranged) + H + 2 e⁻", "eV": {"ωB97M-V": 8.69, "PBE0-D3(BJ)": 8.31, "r²SCAN-D4": 8.44, "B2GP-PLYP-D3(BJ)": 8.69, "CCSD(T)": 8.88}, "agreement": "They agree on its sign, and span 0.57 eV (7% of ωB97M-V's).", "of_which_eV": {"zero-point": -0.06, "spin–orbit": 0.0}, "dissociation_energy_of_ZrH(vinyl)3⁺_into_these_in_ωB97M-V_eV": 2.8}, {"dissociative ionisation": "e⁻ + ZrH(vinyl)3 → Zr(vinyl)3 + H⁺ + 2 e⁻", "eV": {"ωB97M-V": 16.47, "PBE0-D3(BJ)": 16.52, "r²SCAN-D4": 16.49, "B2GP-PLYP-D3(BJ)": 16.55, "CCSD(T)": 16.61}, "agreement": "They agree on its sign, and span 0.14 eV (1% of ωB97M-V's).", "of_which_eV": {"zero-point": -0.18, "spin–orbit": 0.0}, "dissociation_energy_of_ZrH(vinyl)3⁺_into_these_in_ωB97M-V_eV": 10.58}, {"dissociative attachment": "e⁻ + ZrH(vinyl)3 → Zr(vinyl)3⁻ (rearranged) + H", "eV": {"ωB97M-V": 2.68, "PBE0-D3(BJ)": 2.5, "r²SCAN-D4": 2.5, "B2GP-PLYP-D3(BJ)": 2.46, "CCSD(T)": 2.45}, "agreement": "They agree on its sign, and span 0.23 eV (9% of ωB97M-V's).", "of_which_eV": {"zero-point": -0.33, "spin–orbit": 0.0}, "dissociation_energy_of_ZrH(vinyl)3⁻_into_these_in_ωB97M-V_eV": 3.1}, {"dissociative attachment": "e⁻ + ZrH(vinyl)3 → Zr(vinyl)3 + H⁻", "eV": {"ωB97M-V": 2.25, "PBE0-D3(BJ)": 2.3, "r²SCAN-D4": 2.21, "B2GP-PLYP-D3(BJ)": 2.46, "CCSD(T)": 2.29}, "agreement": "They agree on its sign, and span 0.25 eV (11% of ωB97M-V's).", "of_which_eV": {"zero-point": -0.18, "spin–orbit": 0.0}, "dissociation_energy_of_ZrH(vinyl)3⁻_into_these_in_ωB97M-V_eV": 2.67}, {"ion pair": "e⁻ + ZrH(vinyl)3 → Zr(vinyl)3⁺ (rearranged) + H⁻ + e⁻", "eV": {"ωB97M-V": 7.93, "PBE0-D3(BJ)": 7.73, "r²SCAN-D4": 7.76, "B2GP-PLYP-D3(BJ)": 8.18, "CCSD(T)": 8.16}, "agreement": "They agree on its sign, and span 0.45 eV (6% of ωB97M-V's).", "of_which_eV": {"zero-point": -0.06, "spin–orbit": 0.0}}]}, {"parts": [{"species": "ZrH(vinyl)2", "name": "hydridodivinylzirconium", "spins": {"ZrH(vinyl)2": "doublet", "ZrH(vinyl)2⁺": "singlet", "ZrH(vinyl)2⁻": "singlet"}, "in_ωB97M-V_eV": {"adiabatic ionisation energy": 6.18, "adiabatic electron affinity, to ZrH(vinyl)2⁻ (rearranged)": 0.53}, "notes": ["ZrH(vinyl)2 has 2 further Zr–C contacts at a bonding distance (2.48 Å) and 2 further Zr–H contacts at a bonding distance (2.20 Å).", "ZrH(vinyl)2⁻ has 1 stretched or broken Zr–H bond (2.89 Å).", "In ωB97M-V a singlet form of ZrH(vinyl)2⁻ with the neutral's bonds lies 0.17 eV higher at 0 K, and gives an affinity of 0.36 eV."]}, {"species": "C2H3", "name": "vinyl radical", "spins": {"C2H3": "doublet", "C2H3⁺": "singlet", "C2H3⁻": "singlet"}, "in_ωB97M-V_eV": {"adiabatic ionisation energy": 8.45, "adiabatic electron affinity": 0.7}}], "thresholds": [{"bond dissociation energy at 0 K": "ZrH(vinyl)3 → ZrH(vinyl)2 + C2H3", "eV": {"ωB97M-V": 3.45, "PBE0-D3(BJ)": 3.37, "r²SCAN-D4": 3.24, "B2GP-PLYP-D3(BJ)": 3.52, "CCSD(T)": 3.5}, "agreement": "They agree on its sign, and span 0.28 eV (8% of ωB97M-V's).", "of_which_eV": {"zero-point": -0.16, "spin–orbit": 0.0}}, {"dissociative ionisation": "e⁻ + ZrH(vinyl)3 → ZrH(vinyl)2⁺ + C2H3 + 2 e⁻", "eV": {"ωB97M-V": 9.63, "PBE0-D3(BJ)": 9.54, "r²SCAN-D4": 9.44, "B2GP-PLYP-D3(BJ)": 9.68, "CCSD(T)": 9.73}, "agreement": "They agree on its sign, and span 0.29 eV (3% of ωB97M-V's).", "of_which_eV": {"zero-point": -0.13, "spin–orbit": 0.0}, "dissociation_energy_of_ZrH(vinyl)3⁺_into_these_in_ωB97M-V_eV": 3.75}, {"dissociative ionisation": "e⁻ + ZrH(vinyl)3 → ZrH(vinyl)2 + C2H3⁺ + 2 e⁻", "eV": {"ωB97M-V": 11.9, "PBE0-D3(BJ)": 12.07, "r²SCAN-D4": 11.99, "B2GP-PLYP-D3(BJ)": 12.1, "CCSD(T)": 12.12}, "agreement": "They agree on its sign, and span 0.22 eV (2% of ωB97M-V's).", "of_which_eV": {"zero-point": -0.21, "spin–orbit": 0.0}, "dissociation_energy_of_ZrH(vinyl)3⁺_into_these_in_ωB97M-V_eV": 6.02}, {"dissociative attachment": "e⁻ + ZrH(vinyl)3 → ZrH(vinyl)2⁻ (rearranged) + C2H3", "eV": {"ωB97M-V": 2.92, "PBE0-D3(BJ)": 2.78, "r²SCAN-D4": 2.65, "B2GP-PLYP-D3(BJ)": 2.83, "CCSD(T)": 2.73}, "agreement": "They agree on its sign, and span 0.27 eV (9% of ωB97M-V's).", "of_which_eV": {"zero-point": -0.28, "spin–orbit": 0.0}, "dissociation_energy_of_ZrH(vinyl)3⁻_into_these_in_ωB97M-V_eV": 3.34}, {"dissociative attachment": "e⁻ + ZrH(vinyl)3 → ZrH(vinyl)2 + C2H3⁻", "eV": {"ωB97M-V": 2.75, "PBE0-D3(BJ)": 2.85, "r²SCAN-D4": 2.77, "B2GP-PLYP-D3(BJ)": 2.92, "CCSD(T)": 2.83}, "agreement": "They agree on its sign, and span 0.17 eV (6% of ωB97M-V's).", "of_which_eV": {"zero-point": -0.18, "spin–orbit": 0.0}, "dissociation_energy_of_ZrH(vinyl)3⁻_into_these_in_ωB97M-V_eV": 3.17}, {"ion pair": "e⁻ + ZrH(vinyl)3 → ZrH(vinyl)2⁺ + C2H3⁻ + e⁻", "eV": {"ωB97M-V": 8.93, "PBE0-D3(BJ)": 9.02, "r²SCAN-D4": 8.97, "B2GP-PLYP-D3(BJ)": 9.07, "CCSD(T)": 9.07}, "agreement": "They agree on its sign, and span 0.14 eV (2% of ωB97M-V's).", "of_which_eV": {"zero-point": -0.15, "spin–orbit": 0.0}}]}], "notes": ["In ωB97M-V the lowest dissociative ionisation here is e⁻ + ZrH(vinyl)3 → Zr(vinyl)3⁺ (rearranged) + H + 2 e⁻, at 8.69 eV. It's the lowest in the other methods too.", "Of the thresholds given, the lowest whose ion keeps its own bonds is e⁻ + ZrH(vinyl)3 → ZrH(vinyl)2⁺ + C2H3 + 2 e⁻, at 9.63 eV.", "In ωB97M-V the lowest dissociative attachment here is e⁻ + ZrH(vinyl)3 → Zr(vinyl)3 + H⁻, at 2.25 eV. It's the lowest in the other methods too."]}, "structures": [{"species": "ZrH(vinyl)3", "spin": "singlet", "in_ωB97X-D3(BJ)": {"parts": [{"part": "Zr", "count": 1, "Hirshfeld_charge_e": 0.53}, {"part": "H", "count": 1, "distances_Å": {"Zr–H": 1.89}, "Hirshfeld_charge_e": -0.2}, {"part": "vinyl", "count": 3, "distances_Å": {"Zr–C": 2.174}, "Hirshfeld_charge_e": -0.11}], "angles_degrees": {"C–Zr–C": [102], "C–Zr–H": [116]}, "zero_point_energy_eV": 3.538, "atoms_Å": "Zr 0.000 0.000 0.000; H 1.471 0.677 -0.975; C 1.510 -1.997 0.399; C 0.270 -1.960 0.902; H 2.257 -2.795 0.498; H 1.919 -1.147 -0.215; H -0.128 -2.785 1.499; C 0.312 2.077 1.419; C -0.657 1.195 1.694; H 1.016 1.925 0.555; H 0.549 3.008 1.952; H -1.340 1.340 2.535; C -1.228 0.197 -2.209; C -1.848 -0.263 -1.115; H -0.147 0.509 -2.183; H -1.644 0.331 -3.216; H -2.898 -0.567 -1.139"}}, {"species": "ZrH(vinyl)3⁺", "spin": "doublet", "⟨S²⟩_in_ωB97M-V": 0.76, "starts_relaxed": {"by the learned potential": 40, "by DFT": 4}, "in_ωB97X-D3(BJ)": {"parts": [{"part": "Zr", "count": 1, "Hirshfeld_charge_e": 0.71, "Hirshfeld_spin": 0.35}, {"part": "H", "count": 1, "distances_Å": {"Zr–H": 1.832}, "Hirshfeld_charge_e": -0.15, "Hirshfeld_spin": 0.02}, {"part": "vinyl", "count": 1, "distances_Å": {"Zr–C": 2.461}, "Hirshfeld_charge_e": 0.18, "Hirshfeld_spin": 0.3}, {"part": "vinyl", "count": 1, "distances_Å": {"Zr–C": 2.115}, "Hirshfeld_charge_e": 0.07, "Hirshfeld_spin": 0.02}, {"part": "vinyl", "count": 1, "distances_Å": {"Zr–C": 2.488}, "Hirshfeld_charge_e": 0.19, "Hirshfeld_spin": 0.31}], "angles_degrees": {"C–Zr–C": [34, 117, 124], "C–Zr–H": [115, 120, 122]}, "zero_point_energy_eV": 3.658, "atoms_Å": "Zr 0.000 0.000 0.000; H 1.586 0.314 -0.863; C 0.435 -2.258 0.446; C -0.946 -2.261 0.220; H 0.839 -2.691 1.365; H 1.149 -2.183 -0.394; H -1.596 -2.579 1.043; C 0.799 1.235 1.952; C -0.464 1.388 1.527; H 1.543 0.576 1.419; H 1.290 1.713 2.808; H -1.174 2.047 2.036; C -0.996 -1.015 -1.970; C -1.611 -1.667 -0.904; H 0.065 -1.183 -2.224; H -1.597 -0.546 -2.754; H -2.701 -1.598 -0.828"}}, {"species": "ZrH(vinyl)3⁻", "spin": "doublet", "⟨S²⟩_in_ωB97M-V": 0.76, "starts_relaxed": {"by the learned potential": 40, "by DFT": 3}, "in_ωB97X-D3(BJ)": {"parts": [{"part": "Zr", "count": 1, "Hirshfeld_charge_e": 0.42, "Hirshfeld_spin": 0.64}, {"part": "H", "count": 1, "distances_Å": {"Zr–H": 1.946}, "Hirshfeld_charge_e": -0.25, "Hirshfeld_spin": 0.02}, {"part": "vinyl", "count": 1, "distances_Å": {"Zr–C": 2.245}, "Hirshfeld_charge_e": -0.42, "Hirshfeld_spin": 0.13}, {"part": "vinyl", "count": 1, "distances_Å": {"Zr–C": 2.191}, "Hirshfeld_charge_e": -0.36, "Hirshfeld_spin": 0.15}, {"part": "vinyl", "count": 1, "distances_Å": {"Zr–C": 2.277}, "Hirshfeld_charge_e": -0.39, "Hirshfeld_spin": 0.07}], "angles_degrees": {"C–Zr–C": [104, 105, 117], "C–Zr–H": [105, 110, 116]}, "zero_point_energy_eV": 3.412, "atoms_Å": "Zr 0.000 0.000 0.000; H 1.632 0.655 -0.833; C 0.071 -3.197 0.452; C 0.388 -1.985 0.973; H -0.464 -3.289 -0.505; H 0.329 -4.156 0.933; H 0.913 -2.040 1.947; C 0.337 1.972 1.637; C -0.798 1.230 1.628; H 1.220 1.694 1.009; H 0.519 2.900 2.201; H -1.627 1.537 2.281; C -1.076 -0.067 -2.980; C -1.400 -0.474 -1.732; H -0.095 0.382 -3.201; H -1.752 -0.149 -3.851; H -2.409 -0.922 -1.646"}}], "notes_on_the_results": {"doubts": ["The methods disagree on the spin of Zr(vinyl)3⁻: the triplet is lower in r²SCAN-D4, by up to 0.02 eV. The relaxed Zr(vinyl)3⁻ is taken as the singlet in every method.", "The methods disagree on the spin of ZrH(vinyl)2⁻: the triplet is lower in r²SCAN-D4, by up to 0.05 eV. The relaxed ZrH(vinyl)2⁻ is taken as the singlet in every method."]}, "run_times": ["ωB97X-D3(BJ) relaxations of a neutral species, with its vibrations, and its single points in four functionals and with spin–orbit coupling, and its ions at that structure, its Hartree–Fock orbitals and its dipole in small fields, in PySCF, 3 runs (12 to 17 atoms): 723 to 1,192 s each on 8 vCPUs (AMD EPYC).", "CCSD(T) in a quadruple-zeta basis, in PySCF, 16 runs (12 to 17 atoms): 187 to 6,324 s each on 16 vCPUs (AMD EPYC, Intel Xeon).", "search over the ions' shapes, conformers and spins, with the learned potential OrbMol-v2, 4 runs (5 to 17 atoms): 47 to 231 s each on 4 vCPUs (AMD EPYC, Intel Xeon).", "ωB97X-D3(BJ) relaxations of a cation, with its vibrations, and its single points in four functionals and with spin–orbit coupling, in PySCF, 3 runs (12 to 17 atoms): 727 to 1,932 s each on 8 vCPUs (AMD EPYC).", "ωB97X-D3(BJ) relaxations of an anion, with its vibrations, and its single points in four functionals and with spin–orbit coupling, in PySCF, 3 runs (12 to 17 atoms): 969 to 1,679 s each on 8 vCPUs (AMD EPYC, Intel Xeon).", "CCSD(T) in a quadruple-zeta basis, in PySCF, with no result as it ran out of memory: 2,319 s on 16 vCPUs (AMD EPYC).", "CCSD(T) in a quadruple-zeta basis, in PySCF (17 atoms): 8,181 s on 32 vCPUs (AMD EPYC).", "ωB97X-D3(BJ) relaxations of a neutral species, with its vibrations, and its single points in four functionals and with spin–orbit coupling, and its ions at that structure, its Hartree–Fock orbitals and its dipole in small fields, in PySCF, 2 runs (1 to 5 atoms): 6 to 86 s each on 4 vCPUs (AMD EPYC).", "CCSD(T) in a quadruple-zeta basis, in PySCF, 6 runs (1 to 5 atoms): 4 to 20 s each on 4 vCPUs (AMD EPYC).", "ωB97X-D3(BJ) relaxations of a cation, with its vibrations, and its single points in four functionals and with spin–orbit coupling, in PySCF, 2 runs (1 to 5 atoms): 4 to 48 s each on 4 vCPUs (AMD EPYC).", "ωB97X-D3(BJ) relaxations of an anion, with its vibrations, and its single points in four functionals and with spin–orbit coupling, in PySCF, 3 runs (1 to 12 atoms): 4 to 549 s each on 4 vCPUs (AMD EPYC).", "search over shapes, conformers and spins, with the learned potential OrbMol-v2 (12 atoms): 55 s on 4 vCPUs (AMD EPYC)."]}